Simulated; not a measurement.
{"material": "amorphous SiO₂", "defect": "Ir in place of Si", "method": "These results are calculated by density functional theory, in the hybrid HSE06 unless a key names another functional. The film is modelled by 6 periodic cells, with no surface, which were chosen from 12 for a low energy, a wide gap and few dangling bonds. First the learned potential PET-MAD-S 1.6 quenched them from the melt at about 80 K/ps, with springs to keep hot anions from pairing. r²SCAN then aged each by keeping whichever of over 100 local disturbances lowered it, and r²SCAN+rVV10 relaxed it to zero stress. Plain r²SCAN then relaxed its atoms once more. Each site is a random Si atom of a cell. The film only relaxes about the defect, and isn't melted or annealed with it, so an impurity that was there during growth may be bonded otherwise. Our plane-wave PAW DFT code relaxed each charge at fixed volume and spin, first in r²SCAN (500 eV) from distorted starts and from the neighbouring charges' structures, and then in HSE06 (450 eV) from the best of those, at the k-point (¼, ¼, ¼), with Γ too for the band edges. Spin–orbit coupling and zero-point motion are left out. Charged cells have Kumagai and Oba's correction, and vertical levels that of Gake et al., both in our own code, with the film's dielectric constants from perturbation theory in r²SCAN, at Γ in one to three of its cells.", "known_error": "In our tests, mostly on vacancies, H and main-group guests in oxides and nitrides, a site's thermodynamic level in HSE06 moved by 0.05 eV in VASP at the same structures (root mean square), by 0.2 in a cell four times as large, and by 0.2 with 60% more starts, which moved a mean of six sites by 0.1. Most hardly moved, and a few by 1 eV or more. Those starts moved HSE06's vertical levels by 0.4 eV, and formation energies in both HSE06 and r²SCAN by 0.2, apart from two sites in Si₃N₄. Where we compared them, HSE06's gaps of such cells lay from about 1.5 eV under measured ones (SiO₂ and AlN) to about 1 over (Nb₂O₅), so whether a level near an edge is in a real film's gap isn't settled.", "check_against_measurements": "In HSE06, eleven vertical levels in amorphous oxides were 0.9 eV from measured absorption, photoemission and detrapping energies (root mean square), which misses our bar of 0.6, though an absorption also has the attraction that these leave out. The error in a change was 1.2 eV, against 2.1 for predicting none. HSE06's thermodynamic levels in two silicate glasses failed against redox potentials in melts: under 80% of pairs were in order, and changes were worse than predicting none. A melt compensates each charge and these cells don't, and the errors follow the defect's charge, by about 1 eV for each unit.", "warnings": ["Some of these results are doubtful; see the notes after them."], "definitions": "A level is the Fermi level at which two relaxed charges are equal in energy, whatever barrier lies between them. A vertical level keeps the atoms of its first charge, and has no attraction between electron and hole. Each method's edges are its own highest filled and lowest empty levels of the same cell with nothing added. They can be tail states, and they and the film's own traps can lie on the miscoordinated atoms that a fast quench leaves. U is the level at which a charge gains an electron less that at which it loses one. It is given only at sites where every carrier is on or beside the defect, and the spin on the Ir changes in both steps with no bond between anions made or broken, so its mean needn't be the difference of the mean levels. A carrier counts as spread if under about half of it lies in a sphere of 15 atoms' volume. So small a cell can't hold a shallow, hydrogen-like state. A state with no unpaired electron is spin-restricted. Each method has its own state of each charge, which is the lowest that it found, except that one with a spread carrier has to be 0.7 eV lower to count, and one with a carrier trapped elsewhere 0.5 eV. Charges that weren't tried can be lower, as the film itself can trap further carriers. A bond is any contact within 0.45 Å of the covalent radii's sum that no third atom bridges at over 80°. Formation energies have the Fermi level at the method's own valence edge, and exchange atoms with fcc Ir and Si. They leave out what the glass itself gained, where undoing the defect shows a gain. If the Ir held all the change, its formal valence would be the charge plus 4. An atom's spin or share is that in its Voronoi cell.", "charges_tried": ["+1", "0", "−1", "−2"], "charges_left_out_as_too_large_for_the_cell": ["−3"], "site": "1 of 6", "place_angstrom": [5.67, 7.51, 3.1], "bonds_of_the_Si_that_was_there_in_r2scan": "O at 1.59, O at 1.60, O at 1.61, O at 1.62 Å", "the_host_cells_atoms_by_number_of_bonds_in_r2scan": {"O": {"2": 72}, "Si": {"4": 36}}, "structure_before_relaxing_made_from_the_r2scan_host": {"lattice_angstrom": [[11.376, -0.183, 0.083], [-0.183, 11.779, 0.377], [0.083, 0.377, 11.96]], "positions_angstrom": {"O1": [1.97, 9.82, 11.91], "O2": [2.3, 9.64, 4.19], "O3": [10.48, 2.21, 10.49], "O4": [1.3, 4.61, 3.98], "O5": [5.87, 3.27, 6.01], "O6": [4.55, 8.43, 3.78], "O7": [4.61, 11.02, 4.01], "O8": [11.03, 9.3, 10.87], "O9": [1.16, 7.24, 3.78], "O10": [1.61, 10.75, 9.49], "O11": [3.93, 6.27, 11.7], "O12": [4.97, 10.13, 6.44], "O13": [10.45, 5.49, 7.13], "O14": [9.49, 6.19, 12.12], "O15": [6.29, 6.56, 4.25], "O16": [8.74, 8.62, 4.32], "O17": [3.85, 6.69, 9.14], "O18": [0.23, 9.35, 2.57], "O19": [5.28, 1.68, 1.22], "O20": [6.49, 10.69, 10.13], "O21": [9.2, 9.83, 6.56], "O22": [8.81, 4.47, 2.39], "O23": [4.32, 10.02, 8.95], "O24": [0.41, 2.1, 4.07], "O25": [6.4, 5.69, 6.76], "O26": [2.71, 11.08, 7.15], "O27": [5.01, 6.68, 1.91], "O28": [6.47, 3.86, 8.61], "O29": [10.86, 10.85, 0.69], "O30": [0.01, 9.15, 5.22], "O31": [6.12, 5.9, 10.27], "O32": [1.33, 6.48, 8.06], "O33": [1.57, 1.25, 7.79], "O34": [4.58, 4.18, 1.63], "O35": [8.68, 10.7, 11.4], "O36": [2.53, 0.57, 12.23], "O37": [7.26, 2.81, 3.79], "O38": [0.4, 1.68, 1.44], "O39": [8.39, 0.94, 9.36], "O40": [8.34, 3.88, 6.79], "O41": [9.13, 7.06, 2.36], "O42": [0.98, 3.34, 6.29], "O43": [11.14, 4.56, 11.08], "O44": [3.51, 9.99, 1.9], "O45": [5.22, 8.38, 10.73], "O46": [10.27, 3.97, 5.01], "O47": [10.62, 11.44, 3.35], "O48": [2.98, 8.46, 7.41], "O49": [6.85, 8.41, 2.46], "O50": [8.49, 4.7, 10.19], "O51": [8.59, 6.02, 5.35], "O52": [1.84, 8.19, 9.87], "O53": [10.85, 8.11, 7.69], "O54": [10.34, 6.46, 9.56], "O55": [6.0, 0.86, 5.24], "O56": [10.48, 1.89, 7.87], "O57": [2.49, 5.82, 1.98], "O58": [6.36, 3.37, 11.1], "O59": [7.77, 2.43, 1.17], "O60": [2.82, 2.29, 1.79], "O61": [9.56, 1.97, 2.91], "O62": [0.11, 10.85, 7.28], "O63": [9.08, 9.69, 2.03], "O64": [10.58, 11.65, 9.97], "O65": [0.95, 3.55, 8.92], "O66": [7.04, 0.82, 11.59], "O67": [11.23, 5.51, 2.11], "O68": [4.67, 2.54, 3.69], "O69": [4.29, 10.86, 11.42], "O70": [7.08, 10.49, 5.05], "O71": [1.66, 2.88, 11.32], "O72": [7.17, 8.11, 6.27], "Si73": [8.43, 8.43, 2.76], "Si74": [10.99, 1.27, 2.9], "Si75": [2.52, 7.44, 8.6], "Si76": [9.83, 5.47, 10.72], "Si77": [10.29, 10.69, 11.25], "Si78": [1.83, 1.63, 0.7], "Si79": [5.08, 9.95, 10.34], "Si80": [6.75, 4.14, 7.05], "Si81": [5.96, 2.37, 4.67], "Si82": [9.43, 4.84, 6.08], "Si83": [3.73, 9.78, 3.46], "Si84": [5.6, 11.08, 5.29], "Si85": [8.33, 2.94, 2.59], "Si86": [7.11, 6.62, 5.65], "Si87": [11.09, 6.58, 8.14], "Si88": [2.96, 10.51, 0.49], "Si89": [1.41, 11.43, 8.04], "Si90": [4.35, 2.66, 2.11], "Si91": [10.75, 9.39, 6.72], "Si92": [0.4, 3.38, 10.44], "Si93": [3.75, 9.9, 7.46], "Si94": [4.8, 6.82, 10.46], "Si95": [0.4, 3.55, 4.8], "Si96": [1.25, 9.54, 10.5], "Si97": [0.92, 8.83, 3.95], "Si98": [9.98, 1.26, 9.28], "Si99": [6.57, 1.88, 0.26], "Si100": [9.66, 5.68, 1.75], "Si101": [1.19, 5.85, 2.94], "Si102": [0.66, 2.57, 7.66], "Si103": [8.03, 9.31, 5.59], "Si104": [7.53, 11.69, 10.82], "Si105": [10.56, 10.31, 2.19], "Si106": [3.94, 5.63, 1.33], "Si107": [6.88, 4.48, 10.05], "Ir108": [5.67, 7.51, 3.1]}}, "gap_in_hse06_ev": 7.56, "gap_in_r2scan_ev": 6.42, "levels": [{"charges": "+1/0", "above_valence_edge_in_hse06_ev": 1.55, "below_conduction_edge_in_hse06_ev": 6.01, "above_valence_edge_in_r2scan_ev": 0.88}, {"charges": "0/−1", "above_valence_edge_in_hse06_ev": 4.32, "below_conduction_edge_in_hse06_ev": 3.25, "above_valence_edge_in_r2scan_ev": 3.61}, {"charges": "−1/−2", "above_valence_edge_in_hse06_ev": 6.49, "below_conduction_edge_in_hse06_ev": 1.08, "above_valence_edge_in_r2scan_ev": 5.52}], "vertical_levels": [{"from_charge": "+1", "to_charge": "0", "above_valence_edge_in_hse06_ev": 2.88, "below_conduction_edge_in_hse06_ev": 4.68}, {"from_charge": "0", "to_charge": "+1", "above_valence_edge_in_hse06_ev": 0.34, "below_conduction_edge_in_hse06_ev": 7.22}, {"from_charge": "0", "to_charge": "−1", "above_valence_edge_in_hse06_ev": 5.44, "below_conduction_edge_in_hse06_ev": 2.13}, {"from_charge": "−1", "to_charge": "0", "above_valence_edge_in_hse06_ev": 3.21, "below_conduction_edge_in_hse06_ev": 4.35}, {"from_charge": "−1", "to_charge": "−2", "above_valence_edge_in_hse06_ev": 7.66, "below_conduction_edge_in_hse06_ev": -0.1, "notes_on_hse06": ["Here it lies within the conduction band."]}, {"from_charge": "−2", "to_charge": "−1", "above_valence_edge_in_hse06_ev": 4.33, "below_conduction_edge_in_hse06_ev": 3.23}], "u_by_charge_in_hse06_ev": {"0": 2.77, "−1": 2.17}, "states_in_hse06": [{"charge": "+1", "unpaired_electrons": 2, "carriers": "on or beside the defect", "lowest_of_the_charges_tried_at_fermi_levels": "below 1.55 eV", "formation_energy_in_r2scan_ev": 8.95, "correction_included_in_hse06_ev": 0.59, "bonds_of_the_added_Ir": "O at 1.79, O at 1.80, O at 1.83, O at 1.83 Å", "atoms_with_most_spin": [{"atom": "Ir108", "spin": 1.11}, {"atom": "O15", "spin": 0.34, "from_the_added_atom_angstrom": 1.8, "bonds": "Si at 1.63, Ir at 1.83 Å"}, {"atom": "O27", "spin": 0.31, "from_the_added_atom_angstrom": 1.8, "bonds": "Si at 1.67, Ir at 1.83 Å"}], "other_minima": [{"uncorrected_energy_over_this_in_hse06_ev": 0.05, "unpaired_electrons": 0}, {"uncorrected_energy_over_this_in_hse06_ev": 0.57, "unpaired_electrons": 4}], "unpaired_electrons_tried_in_either_method": [0, 2, 4], "starts": {"HSE06": 3, "r²SCAN": 12}, "largest_force_ev_per_angstrom": 0.032, "relaxed_positions_of_atoms_that_moved_over_0.15_angstrom": {"O1": [1.97, 9.99, 11.84], "O2": [2.15, 9.6, 4.26], "O5": [6.06, 3.27, 5.94], "O6": [4.13, 8.19, 3.78], "O7": [4.6, 10.77, 4.09], "O9": [1.1, 7.19, 3.58], "O11": [3.83, 6.09, 11.46], "O12": [5.05, 10.15, 6.57], "O13": [10.42, 5.68, 7.1], "O15": [6.17, 7.02, 4.71], "O16": [8.56, 8.49, 4.41], "O17": [3.83, 6.71, 8.97], "O18": [0.1, 9.44, 2.66], "O19": [5.4, 1.8, 1.24], "O21": [9.29, 9.98, 6.46], "O22": [8.67, 4.53, 2.32], "O24": [0.38, 2.06, 4.23], "O25": [6.49, 5.66, 6.94], "O26": [2.82, 11.2, 7.15], "O27": [4.67, 7.02, 1.44], "O28": [6.58, 3.7, 8.6], "O29": [10.73, 10.86, 0.77], "O30": [-0.09, 8.89, 5.25], "O31": [6.08, 5.81, 10.12], "O34": [4.73, 4.4, 1.62], "O36": [2.82, 0.68, 12.18], "O37": [7.42, 2.64, 3.73], "O38": [0.75, 1.34, 1.71], "O41": [9.53, 7.03, 2.48], "O44": [3.37, 9.99, 1.96], "O47": [10.32, 11.51, 3.41], "O49": [7.11, 7.66, 2.29], "O53": [10.81, 8.27, 7.81], "O57": [2.44, 5.71, 1.86], "O59": [7.92, 2.31, 1.11], "O60": [2.97, 2.53, 1.66], "O61": [9.87, 2.26, 2.7], "O62": [0.25, 10.9, 7.05], "O63": [8.95, 9.62, 2.14], "O67": [11.25, 5.21, 2.06], "O68": [4.81, 2.72, 3.64], "O69": [4.45, 10.69, 11.58], "O71": [1.5, 2.85, 11.45], "O72": [7.42, 8.15, 6.63], "Si73": [8.59, 8.24, 2.84], "Si78": [1.98, 1.64, 0.74], "Si83": [3.54, 9.74, 3.5], "Si86": [7.19, 6.7, 5.95], "Si90": [4.48, 2.84, 2.06], "Si94": [4.77, 6.74, 10.29], "Si97": [0.8, 8.74, 3.93], "Si105": [10.4, 10.36, 2.27], "Si106": [3.83, 5.63, 1.09], "Ir108": [5.51, 7.33, 3.04]}}, {"charge": "0", "unpaired_electrons": 3, "carriers": "on or beside the defect", "lowest_of_the_charges_tried_at_fermi_levels": "above 1.55 eV and below 4.32 eV", "formation_energy_in_r2scan_ev": 9.83, "bonds_of_the_added_Ir": "O at 1.85, O at 1.85, O at 1.86, O at 1.87 Å", "atoms_with_most_spin": [{"atom": "Ir108", "spin": 1.86}, {"atom": "O49", "spin": 0.27, "from_the_added_atom_angstrom": 1.9, "bonds": "Si at 1.62, Ir at 1.87 Å"}, {"atom": "O27", "spin": 0.27, "from_the_added_atom_angstrom": 1.9, "bonds": "Si at 1.63, Ir at 1.85 Å"}, {"atom": "O15", "spin": 0.26, "from_the_added_atom_angstrom": 1.9, "bonds": "Si at 1.60, Ir at 1.85 Å"}], "other_minima": [{"uncorrected_energy_over_this_in_hse06_ev": 0.48, "unpaired_electrons": 1}], "unpaired_electrons_tried_in_either_method": [1, 3, 5], "starts": {"HSE06": 2, "r²SCAN": 16}, "largest_force_ev_per_angstrom": 0.041, "relaxed_positions_of_atoms_that_moved_over_0.15_angstrom": {"O1": [1.98, 10.04, 11.81], "O2": [2.08, 9.63, 4.33], "O3": [10.33, 2.28, 10.52], "O5": [6.15, 3.2, 5.92], "O6": [3.89, 8.05, 3.68], "O7": [4.57, 10.62, 4.17], "O9": [1.07, 7.18, 3.61], "O10": [1.49, 10.75, 9.32], "O11": [3.82, 6.1, 11.48], "O12": [5.11, 10.22, 6.69], "O13": [10.38, 5.85, 6.99], "O15": [6.09, 7.24, 4.78], "O16": [8.64, 8.49, 4.4], "O17": [3.78, 6.68, 8.99], "O18": [0.09, 9.44, 2.7], "O19": [5.42, 1.81, 1.24], "O21": [9.29, 10.02, 6.46], "O23": [4.19, 10.14, 9.13], "O24": [0.32, 2.08, 4.27], "O26": [2.84, 11.22, 7.15], "O27": [4.77, 7.06, 1.37], "O28": [6.61, 3.72, 8.57], "O29": [10.72, 10.87, 0.81], "O30": [-0.12, 8.84, 5.3], "O31": [6.05, 5.81, 10.11], "O32": [1.25, 6.65, 8.0], "O34": [4.78, 4.42, 1.6], "O36": [2.86, 0.72, 12.14], "O37": [7.49, 2.62, 3.69], "O38": [0.85, 1.26, 1.81], "O40": [8.51, 3.97, 6.84], "O41": [9.7, 7.03, 2.53], "O42": [0.88, 3.47, 6.39], "O44": [3.26, 10.07, 2.04], "O45": [5.21, 8.25, 10.59], "O46": [10.32, 4.15, 4.95], "O47": [10.28, 11.51, 3.43], "O48": [2.98, 8.61, 7.45], "O49": [7.23, 7.49, 2.3], "O51": [8.41, 5.98, 5.24], "O53": [10.82, 8.36, 7.88], "O55": [5.96, 0.8, 5.02], "O59": [7.93, 2.37, 1.07], "O60": [3.0, 2.55, 1.65], "O61": [9.92, 2.25, 2.6], "O62": [0.26, 10.94, 6.99], "O63": [8.96, 9.56, 2.13], "O67": [11.34, 5.19, 2.02], "O68": [4.86, 2.74, 3.62], "O69": [4.48, 10.64, 11.69], "O71": [1.43, 2.84, 11.52], "O72": [7.52, 8.11, 6.66], "Si73": [8.61, 8.15, 2.84], "Si78": [2.0, 1.63, 0.77], "Si80": [6.9, 4.09, 7.04], "Si81": [6.13, 2.34, 4.55], "Si82": [9.44, 4.99, 6.01], "Si83": [3.48, 9.62, 3.55], "Si85": [8.49, 2.95, 2.45], "Si86": [7.12, 6.73, 5.9], "Si87": [11.03, 6.78, 8.13], "Si89": [1.45, 11.51, 7.91], "Si90": [4.51, 2.88, 2.04], "Si93": [3.8, 10.02, 7.59], "Si94": [4.74, 6.72, 10.29], "Si97": [0.78, 8.73, 3.97], "Si105": [10.37, 10.34, 2.3], "Si106": [3.91, 5.7, 1.12], "Ir108": [5.52, 7.43, 3.03]}}, {"charge": "−1", "unpaired_electrons": 2, "carriers": "on or beside the defect", "lowest_of_the_charges_tried_at_fermi_levels": "above 4.32 eV and below 6.49 eV", "formation_energy_in_r2scan_ev": 13.44, "correction_included_in_hse06_ev": 0.28, "bonds_of_the_added_Ir": "O at 1.88, O at 1.89, O at 1.94, O at 1.94 Å", "atoms_with_most_spin": [{"atom": "Ir108", "spin": 1.42}, {"atom": "O49", "spin": 0.2, "from_the_added_atom_angstrom": 1.9, "bonds": "Si at 1.59, Ir at 1.89 Å"}, {"atom": "O6", "spin": 0.2, "from_the_added_atom_angstrom": 1.9, "bonds": "Si at 1.61, Ir at 1.88 Å"}], "unpaired_electrons_tried_in_either_method": [0, 2, 4], "starts": {"HSE06": 1, "r²SCAN": 18}, "largest_force_ev_per_angstrom": 0.027, "relaxed_positions_of_atoms_that_moved_over_0.15_angstrom": {"O1": [1.99, 10.02, 11.83], "O2": [2.1, 9.63, 4.33], "O3": [10.32, 2.28, 10.52], "O5": [6.15, 3.19, 5.9], "O6": [3.84, 7.95, 3.73], "O7": [4.6, 10.55, 4.18], "O9": [1.06, 7.18, 3.6], "O10": [1.5, 10.77, 9.35], "O11": [3.81, 6.07, 11.47], "O12": [5.13, 10.24, 6.72], "O13": [10.36, 5.88, 6.96], "O15": [6.15, 7.55, 4.87], "O17": [3.76, 6.66, 8.98], "O18": [0.08, 9.46, 2.73], "O19": [5.41, 1.84, 1.21], "O21": [9.32, 10.04, 6.45], "O23": [4.19, 10.17, 9.15], "O24": [0.29, 2.09, 4.26], "O26": [2.85, 11.24, 7.17], "O27": [4.72, 7.15, 1.3], "O28": [6.6, 3.75, 8.53], "O29": [10.72, 10.86, 0.82], "O30": [-0.07, 8.83, 5.33], "O31": [6.04, 5.81, 10.09], "O32": [1.25, 6.67, 7.98], "O34": [4.78, 4.44, 1.58], "O36": [2.85, 0.68, 12.18], "O37": [7.48, 2.62, 3.66], "O38": [0.84, 1.27, 1.81], "O40": [8.5, 4.0, 6.82], "O41": [9.72, 7.05, 2.52], "O42": [0.85, 3.47, 6.38], "O44": [3.29, 10.02, 2.06], "O45": [5.2, 8.25, 10.55], "O46": [10.31, 4.18, 4.94], "O47": [10.26, 11.52, 3.42], "O48": [3.0, 8.63, 7.46], "O49": [7.24, 7.46, 2.31], "O51": [8.37, 5.99, 5.21], "O53": [10.82, 8.38, 7.9], "O55": [5.96, 0.78, 4.98], "O59": [7.93, 2.4, 1.04], "O60": [2.99, 2.55, 1.63], "O61": [9.9, 2.26, 2.57], "O62": [0.27, 10.95, 7.01], "O63": [8.94, 9.55, 2.12], "O64": [10.6, 11.71, 10.12], "O67": [11.33, 5.19, 2.01], "O68": [4.85, 2.74, 3.6], "O69": [4.48, 10.64, 11.69], "O70": [7.11, 10.38, 5.17], "O71": [1.43, 2.8, 11.5], "O72": [7.68, 8.08, 6.74], "Si73": [8.58, 8.14, 2.84], "Si78": [2.0, 1.62, 0.78], "Si81": [6.12, 2.32, 4.53], "Si82": [9.41, 5.03, 5.98], "Si83": [3.52, 9.52, 3.57], "Si85": [8.48, 2.97, 2.43], "Si86": [7.1, 6.8, 5.88], "Si87": [11.03, 6.79, 8.11], "Si89": [1.46, 11.52, 7.93], "Si90": [4.51, 2.91, 2.02], "Si93": [3.82, 10.03, 7.6], "Si94": [4.72, 6.71, 10.3], "Si97": [0.8, 8.73, 3.98], "Si103": [8.13, 9.26, 5.7], "Si105": [10.35, 10.33, 2.32], "Si106": [3.94, 5.77, 1.13], "Ir108": [5.5, 7.41, 3.05]}}, {"charge": "−2", "unpaired_electrons": 1, "carriers": "on or beside the defect", "lowest_of_the_charges_tried_at_fermi_levels": "above 6.49 eV", "formation_energy_in_r2scan_ev": 18.95, "correction_included_in_hse06_ev": 1.31, "bonds_of_the_added_Ir": "O at 1.90, O at 1.93, O at 1.97, O at 2.04, Si at 2.24 Å", "atoms_with_most_spin": [{"atom": "Ir108", "spin": 0.74}], "unpaired_electrons_tried_in_either_method": [1, 3], "starts": {"HSE06": 2, "r²SCAN": 19}, "largest_force_ev_per_angstrom": 0.034, "relaxed_positions_of_atoms_that_moved_over_0.15_angstrom": {"O2": [2.66, 9.14, 4.17], "O3": [10.31, 2.29, 10.49], "O4": [1.15, 4.52, 3.87], "O5": [6.05, 3.24, 5.92], "O6": [4.01, 6.08, 3.18], "O7": [4.84, 10.63, 4.0], "O9": [0.98, 7.15, 3.65], "O11": [3.74, 6.13, 11.67], "O13": [10.38, 5.75, 6.99], "O14": [9.38, 6.28, 12.06], "O15": [6.0, 7.32, 4.84], "O18": [0.46, 9.56, 2.72], "O20": [6.58, 10.47, 10.14], "O21": [9.45, 9.96, 6.41], "O22": [8.5, 4.38, 2.15], "O24": [0.3, 2.01, 4.27], "O27": [4.5, 7.34, 1.26], "O30": [0.32, 9.11, 5.29], "O31": [5.98, 5.76, 10.25], "O34": [4.64, 4.38, 1.5], "O36": [2.74, 0.67, 12.07], "O37": [7.41, 2.53, 3.73], "O38": [0.72, 1.34, 1.71], "O41": [8.69, 6.93, 2.38], "O44": [3.45, 10.16, 1.98], "O45": [5.2, 8.22, 10.6], "O47": [10.35, 11.45, 3.43], "O49": [6.74, 8.77, 2.5], "O51": [8.36, 5.96, 5.27], "O53": [10.92, 8.27, 7.76], "O55": [5.87, 0.8, 5.12], "O57": [2.09, 5.67, 1.63], "O58": [6.52, 3.29, 11.07], "O59": [7.9, 2.06, 1.12], "O60": [2.94, 2.43, 1.68], "O61": [9.84, 2.21, 2.7], "O62": [0.25, 10.96, 7.23], "O63": [9.27, 9.43, 2.06], "O64": [10.63, 11.71, 10.13], "O66": [6.91, 0.7, 11.5], "O67": [10.91, 5.45, 2.18], "O68": [4.8, 2.69, 3.59], "O69": [4.42, 10.72, 11.49], "O70": [7.21, 10.49, 5.31], "O71": [1.43, 2.85, 11.45], "O72": [7.62, 8.1, 6.66], "Si73": [8.25, 8.42, 2.8], "Si79": [5.13, 9.81, 10.37], "Si83": [4.02, 9.41, 3.29], "Si85": [8.38, 2.81, 2.46], "Si86": [7.04, 6.78, 5.87], "Si90": [4.44, 2.89, 2.0], "Si91": [10.95, 9.46, 6.68], "Si94": [4.65, 6.68, 10.5], "Si97": [1.12, 8.72, 3.95], "Si100": [9.39, 5.67, 1.71], "Si101": [1.0, 5.76, 2.8], "Si103": [8.18, 9.28, 5.7], "Si106": [3.76, 5.85, 1.46], "Ir108": [5.22, 7.53, 3.04]}}], "notes_on_the_results": {"warnings": ["HSE06 often shares a hole between two O in silica, as at five of our six sites of Al there, where spin resonance finds it on one."]}}